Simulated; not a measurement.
{"formula": "Ge2AsTe3", "space_group": "Immm", "property": "orbital make-up of the electronic states", "method": {"name": "r²SCAN+rVV10, with Löwdin's projections of the states", "program": "our DFT code", "known_error": "In our tests on 61 crystals, our DFT code and VASP agreed within 0.05 eV on a centre and 1 point on a share nine times in ten, but another choice of orbitals often changes a share by 10 to 60% of itself, and typically moves a centre by 0.1 eV, or by 0.3 for an early metal's d and 0.7 for a metal's p."}, "notes": ["Our DFT code projects the states on free atoms' orbitals, made orthogonal by Löwdin's method, and our own script averages over energy, so counts and shares are approximate.", "A shell's centre is the mean energy of the middle 80% of its filled states, over all its element's atoms, and its marks are the means around their 10% and 90% points. Its count includes its share of the bonds, so a formally empty shell has one too.", "Energies are from the Fermi level, and states are counted down to −17 eV. A shell may have gaps between its marks, so its centre is a mean and needn't be a level. Weight in a distant band can pull a mark far out, and the centre too.", "Densities of states are of both spins, and are converged to about 5%, except beside narrow peaks and in dips. Those at the Fermi level are averaged over about 0.1 eV, so beside a steep edge they take in its tail.", "The rest of the states lies in shells that aren't named, such as most elements' outer s, or in no orbital, as between the atoms.", "These states are calculated without spin–orbit coupling, which would split Te 5p."], "structure": {"cell": {"a": 4.229, "b": 5.908, "c": 12.291}, "sites": [["Ge", "4i", 0, 0, 0.3326], ["As", "2a", 0, 0, 0], ["Te", "2d", 0.5, 0, 0.5], ["Te", "4j", 0.5, 0, 0.1661]], "relaxed_in": "r²SCAN+rVV10", "starting_structure": "a calculated one from the Alexandria database"}, "values": {"filled_shells": {"Ge 4s": {"electrons_per_atom": 1.8, "centre_eV": -7.93, "lower_mark_eV": -11.7, "upper_mark_eV": -1.9}, "Ge 4p": {"electrons_per_atom": 2.3, "centre_eV": -4.26, "lower_mark_eV": null, "upper_mark_eV": -1.1}, "As 4s": {"electrons_per_atom": 1.9, "centre_eV": -10.97, "lower_mark_eV": -13.8, "upper_mark_eV": -4.3}, "As 4p": {"electrons_per_atom": 3.2, "centre_eV": -3.83, "lower_mark_eV": -8.7, "upper_mark_eV": -0.7}, "Te 5s": {"electrons_per_atom": 1.8, "centre_eV": -11.86, "lower_mark_eV": -13.6, "upper_mark_eV": -6.7}, "Te 5p": {"electrons_per_atom": 4.0, "centre_eV": -3.66, "lower_mark_eV": -7.9, "upper_mark_eV": -1.4}}, "states_at_the_fermi_level_per_eV_per_atom": 0.46, "mean_states_per_eV_per_atom_in_ranges_from_the_fermi_level": {"−1.5 to 0 eV": 0.34, "−0.3 to 0 eV": 0.36, "0 to 0.3 eV": 0.54, "0 to 1.5 eV": 0.48}, "shares_at_the_fermi_level_percent": {"Ge 4p": 37, "As 4p": 34, "Te 5p": 18, "Te 5s": 6, "Ge 4s": 2, "As 4s": 1, "the rest": 3}, "states_at_the_fermi_level_per_eV_per_atom_of_its_element": {"Ge 4s": 0.031, "Ge 4p": 0.51, "As 4s": 0.015, "As 4p": 0.93, "Te 5s": 0.052, "Te 5p": 0.17}}, "ground_state": {"method": "r²SCAN+rVV10", "program": "our DFT code", "energy_above_hull_meV_per_atom": 109, "magnetic_order": "none"}, "notes_on_the_results": {"notes": ["Part of Ge 4p lies far down, among the s bands, which pull its lower mark down to −11.2 eV, so that isn't given as a value.", "Within 1.5 eV of the Fermi level the density of states, per eV and atom and averaged over about 0.1 eV, is highest (0.56) at +0.20 eV. Within 1.5 eV of the Fermi level it is lowest (0.10) at −0.60 eV."]}, "run_times": {"this_property": ["Our DFT code, r²SCAN+rVV10 single point with density of states (6 atoms, 9×9×9 k-mesh, 17×17×17 k-mesh for the density of states): 27 s on 16 vCPUs (AMD EPYC)."]}}